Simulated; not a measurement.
{"formula": "BaFe2Se3", "space_group": "Pm", "property": "infrared spectrum", "method": {"name": "r²SCAN+rVV10, from the harmonic vibrations at Γ and the Born charges, with those charges from Berry phases, and with the electronic permittivity in PBEsol+U (U = 3.5 eV on Fe)", "program": "dft", "known_error": "In our tests of r²SCAN on 200 measured infrared and Raman lines of 41 crystals, half of the frequencies were within 1.6% and nine in ten within 7%, soft ones worst, but no intensity was compared with a measurement; none of those tests was on a magnet."}, "notes": ["By symmetry, the optical modes are 20A′ + 13A″, seen in both Raman and infrared spectra.", "Only a few kinds of bond are examined in naming a mode's motion, so it may also stretch others.", "The lines are at their harmonic, transverse frequencies. Stability away from Γ wasn't calculated. Intensities are areas, averaged over directions and for a mole of the formula as it's written. A relative one has the largest as 100. Brackets give the direction of the field that is absorbed. Only the main shares of the kinetic energy are given.", "The remaining notes are on the crystal's structure and ground state.", "r²SCAN's large moments can open a gap in a chalcogenide or pnictide of Fe, Co or Ni that is really a metal, as FeSe is, though a real gap may also be over twice as wide.", "r²SCAN+rVV10 can choose the wrong magnetic order, or give one to a crystal that really has none."], "caution": "Some of these results are doubtful; see the notes after them.", "values": {"infrared_active_lines": 33, "strongest_line_cm-1": 202, "its_intensity_km_per_mol": 198, "total_intensity_km_per_mol": 807, "highest_polar_longitudinal_frequency_cm-1": 302, "lines": [{"frequency_cm-1": 27, "symmetry": "A′ (⊥ b)", "relative_intensity": 0, "raman_active": true, "kinetic_energy": "Se 79%"}, {"frequency_cm-1": 42, "symmetry": "A′ (⊥ b)", "relative_intensity": 33, "raman_active": true, "kinetic_energy": "Ba 68%, Se 29%"}, {"frequency_cm-1": 50, "symmetry": "A′ (⊥ b)", "relative_intensity": 11, "raman_active": true, "kinetic_energy": "Ba 83%, Se 15%"}, {"frequency_cm-1": 65, "symmetry": "A″ (∥ b)", "relative_intensity": 3, "raman_active": true, "kinetic_energy": "Ba 87%"}, {"frequency_cm-1": 68, "symmetry": "A′ (⊥ b)", "relative_intensity": 5, "raman_active": true, "kinetic_energy": "Ba 62%, Se 34%"}, {"frequency_cm-1": 71, "symmetry": "A′ (⊥ b)", "relative_intensity": 17, "raman_active": true, "kinetic_energy": "Ba 44%, Se 44%"}, {"frequency_cm-1": 76, "symmetry": "A′ (⊥ b)", "relative_intensity": 16, "raman_active": true, "kinetic_energy": "Se 56%, Ba 30%"}, {"frequency_cm-1": 78, "symmetry": "A″ (∥ b)", "relative_intensity": 22, "raman_active": true, "kinetic_energy": "Ba 59%, Se 22%, Fe 19%"}, {"frequency_cm-1": 81, "symmetry": "A″ (∥ b)", "relative_intensity": 1, "raman_active": true, "kinetic_energy": "Se 58%, Fe 36%"}, {"frequency_cm-1": 92, "symmetry": "A′ (⊥ b)", "relative_intensity": 0, "raman_active": true, "kinetic_energy": "Se 63%, Fe 21%, Ba 16%"}, {"frequency_cm-1": 98, "symmetry": "A″ (∥ b)", "relative_intensity": 7, "raman_active": true, "kinetic_energy": "Se 63%, Fe 29%"}, {"frequency_cm-1": 107, "symmetry": "A′ (⊥ b)", "relative_intensity": 17, "raman_active": true, "kinetic_energy": "Se 84%"}, {"frequency_cm-1": 108, "symmetry": "A′ (⊥ b)", "relative_intensity": 7, "raman_active": true, "kinetic_energy": "Se 86%"}, {"frequency_cm-1": 110, "symmetry": "A″ (∥ b)", "relative_intensity": 6, "raman_active": true, "kinetic_energy": "Se 53%, Fe 41%"}, {"frequency_cm-1": 118, "symmetry": "A″ (∥ b)", "relative_intensity": 0, "raman_active": true, "kinetic_energy": "Se 79%, Fe 19%"}, {"frequency_cm-1": 124, "symmetry": "A′ (⊥ b)", "relative_intensity": 0, "raman_active": true, "kinetic_energy": "Se 72%, Fe 28%"}, {"frequency_cm-1": 138, "symmetry": "A′ (⊥ b)", "relative_intensity": 0, "raman_active": true, "kinetic_energy": "Se 81%, Fe 19%"}, {"frequency_cm-1": 155, "symmetry": "A′ (⊥ b)", "relative_intensity": 0, "raman_active": true, "kinetic_energy": "Se 76%, Fe 24%"}, {"frequency_cm-1": 164, "symmetry": "A″ (∥ b)", "relative_intensity": 10, "raman_active": true, "kinetic_energy": "Se 80%, Fe 17%"}, {"frequency_cm-1": 173, "symmetry": "A′ (⊥ b)", "relative_intensity": 5, "raman_active": true, "kinetic_energy": "Se 91%"}, {"frequency_cm-1": 174, "symmetry": "A″ (∥ b)", "relative_intensity": 3, "raman_active": true, "kinetic_energy": "Fe 66%, Se 33%", "motion": "stretches Fe–Se"}, {"frequency_cm-1": 198, "symmetry": "A″ (∥ b)", "relative_intensity": 12, "raman_active": true, "kinetic_energy": "Fe 66%, Se 34%", "motion": "stretches Fe–Se"}, {"frequency_cm-1": 201, "symmetry": "A′ (⊥ b)", "relative_intensity": 1, "raman_active": true, "kinetic_energy": "Se 96%", "motion": "stretches Fe–Se"}, {"frequency_cm-1": 202, "symmetry": "A″ (∥ b)", "relative_intensity": 100, "raman_active": true, "kinetic_energy": "Fe 60%, Se 40%", "motion": "stretches Fe–Se"}, {"frequency_cm-1": 225, "symmetry": "A″ (∥ b)", "relative_intensity": 11, "raman_active": true, "kinetic_energy": "Fe 71%, Se 29%", "motion": "stretches Fe–Se"}, {"frequency_cm-1": 230, "symmetry": "A″ (∥ b)", "relative_intensity": 0, "raman_active": true, "kinetic_energy": "Fe 73%, Se 27%", "motion": "stretches Fe–Se"}, {"frequency_cm-1": 236, "symmetry": "A′ (⊥ b)", "relative_intensity": 71, "raman_active": true, "kinetic_energy": "Fe 58%, Se 42%", "motion": "stretches Fe–Se"}, {"frequency_cm-1": 244, "symmetry": "A′ (⊥ b)", "relative_intensity": 0, "raman_active": true, "kinetic_energy": "Fe 68%, Se 32%", "motion": "stretches Fe–Se"}, {"frequency_cm-1": 247, "symmetry": "A″ (∥ b)", "relative_intensity": 2, "raman_active": true, "kinetic_energy": "Fe 76%, Se 24%", "motion": "stretches Fe–Se"}, {"frequency_cm-1": 271, "symmetry": "A′ (⊥ b)", "relative_intensity": 24, "raman_active": true, "kinetic_energy": "Fe 65%, Se 35%", "motion": "stretches Fe–Se"}, {"frequency_cm-1": 286, "symmetry": "A′ (⊥ b)", "relative_intensity": 4, "raman_active": true, "kinetic_energy": "Fe 70%, Se 30%", "motion": "stretches Fe–Se"}, {"frequency_cm-1": 296, "symmetry": "A′ (⊥ b)", "relative_intensity": 2, "raman_active": true, "kinetic_energy": "Fe 74%, Se 26%", "motion": "stretches Fe–Se"}, {"frequency_cm-1": 299, "symmetry": "A′ (⊥ b)", "relative_intensity": 11, "raman_active": true, "kinetic_energy": "Fe 68%, Se 32%", "motion": "stretches Fe–Se"}]}, "structure": {"cell": {"a": 7.526, "b": 5.403, "c": 7.591, "beta": 106.54}, "sites": [["Ba", "1a", 0, 0, 0], ["Ba", "1b", 0.3607, 0.5, 0.6459], ["Fe", "2c", 0.5244, 0.234, 0.2003], ["Fe", "2c", 0.8362, 0.2366, 0.457], ["Se", "1a", 0.102, 0, 0.4536], ["Se", "1a", 0.4504, 0, 0.9199], ["Se", "1a", 0.5674, 0, 0.4957], ["Se", "1b", 0.2673, 0.5, 0.1927], ["Se", "1b", 0.7815, 0.5, 0.1848], ["Se", "1b", 0.912, 0.5, 0.7267]], "relaxed_in": "r²SCAN+rVV10", "starting_structure": "a calculated one from the Materials Project"}, "ground_state": {"method": "r²SCAN+rVV10", "program": "dft", "energy_above_hull_meV_per_atom": 0, "magnetic_order": "antiferromagnetic"}, "notes_on_the_results": {"notes": ["HSE06 gave no electronic permittivity. The electrons, or their response, did not reach self-consistency. So PBEsol stood in for HSE06, with a U of 3.5 eV on Fe. In our tests PBEsol+U's value was 8 to 34% above HSE06's in seven magnets, and 81% in one with a narrow gap, so it doesn't compare well with another crystal's in HSE06.", "The Born charges, as means over directions and each element's atoms, are 3.19 for Ba, 1.04 for Fe and −1.76 for Se. A line's dipole needn't follow from the mean Born charges, since their principal values run from 0.35 to 2.13 for Fe and from −2.99 to −0.15 for Se.", "The remaining notes are on the crystal's structure and ground state.", "The crystal's relaxation began in space group Cmcm with 12 atoms in the primitive cell, and didn't keep that symmetry."]}, "run_times": {"this_property": ["r²SCAN+rVV10 finite-difference Γ-point phonons with their ground state (24 atoms, 36 k-points, spin-polarised): 2.4 h on 16 vCPUs (AMD EPYC).", "r²SCAN+rVV10 single point with Berry-phase polarisation, 45 runs (24 atoms, 80 k-points, spin-polarised): 4.7 to 13 min each on 16 vCPUs, summing to 6.6 h.", "HSE06 single point (24 atoms, 12 k-points, spin-polarised): 2.0 min on 16 vCPUs (AMD EPYC).", "HSE06 DFPT permittivity and Born charges with their ground state, stopped by an error, 2 runs (24 atoms, 12 k-points, spin-polarised): 97 min to 1.7 h each on 32 vCPUs (AMD EPYC).", "PBEsol+U single point (24 atoms, 24 k-points, spin-polarised): 39 s on 4 vCPUs (AMD EPYC).", "PBEsol+U single point (24 atoms, 64 k-points, spin-polarised): 48 s on 16 vCPUs (AMD EPYC).", "PBEsol+U single point with band energies, 2 runs (24 atoms, 64 k-points, spin-polarised): 86 s (bands at 37 k-points) and 2.6 min (bands at 88 k-points) on 16 vCPUs (AMD EPYC).", "PBEsol+U DFPT permittivity and Born charges with their ground state (24 atoms, 36 k-points, 288-point k-mesh for the field's response in a reduced basis, spin-polarised): 31 min on 32 vCPUs (Intel Xeon).", "Together these used 268 vCPU-hours."]}}